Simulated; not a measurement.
{"formula": "Y3Ni3Cu", "space_group": "Cmcm", "property": "relaxed structure and formation energy", "method": {"name": "r²SCAN", "program": "dft", "known_error": "On alloys and other crystals with few anions or none in our tests, it missed measured formation enthalpies by 0.05 eV per atom and volumes by 1.5% on average. Its competing phases and elements may have used any of our builds. Put on one zero, their energies agreed within 0.13 meV per atom in nine of ten, but about one magnetic run in fifty ended in another state."}, "notes": ["A learned potential took the relaxation's first steps, and DFT finished it. No distortion of lower symmetry was looked for, except any that an order of spins or orbitals brings, so the crystal may be unstable against one.", "The hull is built from a list of measured and predicted phases of these elements, in the same method. Most of those were relaxed by a learned potential and then loosely by DFT, which in a few left the potential's cell as it was.", "In our tests the cohesive energies of 22 transition metals missed by 0.4 eV per atom on average, and a compound carries its elements' errors in proportion.", "The states at the Fermi level are averaged over about 0.1 eV.", "A label such as Y1 counts that element's sites, in the structure's order.", "The formation energy is relative to hcp Y (ferromagnetic in r²SCAN, unlike the real metal; the moments lower that metal by about 40 meV per Y atom), ferromagnetic fcc Ni and fcc Cu.", "Our list of phases has no other structure of this formula, so none was compared."], "values": {"formation_energy_eV_per_atom": -0.346, "energy_above_hull_meV_per_atom": 2, "cohesive_energy_eV_per_atom": 4.66, "band_gap_eV": 0.0, "states_at_fermi_level_per_eV_per_atom": 0.62, "unenhanced_sommerfeld_coefficient_mJ_per_K2_per_mol_of_atoms": 1.45, "density_g_per_cm3": 6.52, "volume_Å3_per_atom": 18.44, "magnetic_order": "none", "dimensions_of_bonding": 3, "is_polar": false, "nearest_neighbours_Å": {"Ni–Ni": 2.46, "Ni–Cu": 2.47, "Y–Ni": 2.77}, "neighbours": {"Y1": "7 Ni (2 at 2.84, 1 at 2.90 and 4 at 2.99 Å), 2 Cu at 3.24 Å and 6 Y (2 at 3.36 and 4 at 3.51 Å)", "Y2": "6 Ni at 2.77 to 2.92 Å, 3 Cu (2 at 3.16 and 1 at 3.17 Å) and 5 Y (1 at 3.36, 2 at 3.46 and 2 at 3.51 Å)", "Ni1": "2 Ni at 2.46 Å (116° apart) and 7 Y (2 at 2.84 and 5 at 2.90 Å)", "Ni2": "2 Ni at 2.46 and 2.79 Å, 2 Cu at 2.47 Å and 6 Y at 2.77 to 2.99 Å", "Cu": "4 Ni at 2.47 Å and 8 Y (4 at 3.16, 2 at 3.17 and 2 at 3.24 Å) [icosahedron]"}, "lowest_mixture_of_other_formulas": [{"formula": "Y2Ni2Cu", "space_group": "Immm", "share_of_atoms": 0.714, "formation_energy_eV_per_atom": -0.338, "structure_is_from": "Alexandria"}, {"formula": "YNi", "space_group": "Pnma", "share_of_atoms": 0.286, "formation_energy_eV_per_atom": -0.374, "structure_is_from": "the Materials Project"}], "energy_above_that_mixture_meV_per_atom": 2}, "structure": {"cell": {"a": 4.076, "b": 9.767, "c": 12.967}, "sites": [["Y", "4c", 0, 0.0116, 0.25], ["Y", "8f", 0, 0.294, 0.1027], ["Ni", "4c", 0, 0.7143, 0.25], ["Ni", "8f", 0, 0.4197, 0.5891], ["Cu", "4a", 0, 0, 0]], "relaxed_in": "r²SCAN", "before_relaxation": {"source": "a calculated one from the Alexandria database", "space_group": "Cmcm", "cell": {"a": 4.074, "b": 9.866, "c": 13.111}, "sites": [["Y", "4c", 0, 0.0142, 0.25], ["Y", "8f", 0, 0.2966, 0.1028], ["Ni", "4c", 0, 0.7201, 0.25], ["Ni", "8f", 0, 0.417, 0.5913], ["Cu", "4a", 0, 0, 0]]}}, "notes_on_the_results": {"notes": ["The relaxed crystal is itself among the listed phases, one from Alexandria.", "No lower state came from starting with parallel or opposed spins."]}, "run_times": {"relaxation_and_ground_state": ["The learned potential PET-OMat, first guess at the structure, which DFT may not use (14 atoms): 9 s on 4 vCPUs (Intel Xeon).", "r²SCAN single point, 11 runs: from 13 s (14 atoms, 180 k-points, light settings) to 3.8 min (28 atoms, 90 k-points, spin-polarised, light settings) on 4 vCPUs, summing to 11 min.", "r²SCAN relaxation (14 atoms, 160 k-points, 7 steps): 70 s on 4 vCPUs (Intel Xeon Platinum 8375C).", "r²SCAN single point with band energies (14 atoms, 160 k-points, bands at 198 k-points): 14 s on 16 vCPUs (AMD EPYC).", "Together these used 52 vCPU-minutes."]}}